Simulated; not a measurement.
{"formula": "Pd2In3", "space_group": "P-3m1", "property": "relaxed structure and ground state", "method": {"name": "r²SCAN", "program": "VASP 6.6.1", "in_general": "The crystal is relaxed with density functional theory in VASP, a plane-wave PAW code, using r²SCAN, a meta-GGA functional, with spin. DFT starts from a learned potential's guess (PET-MAD or PET-OMat) where that lies near the starting structure, and from the starting structure too where the guess goes far. A few collinear magnetic orders are tried wherever a moment survives, and the relaxation keeps the starting symmetry unless such an order lowers it. All this is at 0 K, for perfectly ordered crystals, without zero-point energy, spin–orbit coupling, a Hubbard U or long-range dispersion forces. VASP gives the energies, forces and stresses, and our own optimiser moves the atoms and the cell, with the stress corrected for the finite cutoff."}, "structure": {"cell": {"a": 4.55, "c": 5.574}, "sites": [["Pd", "2d", "1/3", "2/3", 0.1496], ["In", "1a", 0, 0, 0], ["In", "2d", "1/3", "2/3", 0.6439]], "relaxed_in": "r²SCAN", "starting_structure": "a calculated one from the Materials Project", "before_relaxation": {"space_group": "P-3m1", "cell": {"a": 4.561, "c": 5.564}, "sites": [["Pd", "2d", "1/3", "2/3", 0.15], ["In", "1a", 0, 0, 0], ["In", "2d", "1/3", "2/3", 0.6449]]}}, "values": {"volume_Å3_per_atom": 19.99, "density_g_per_cm3": 9.26, "formation_energy_eV_per_atom": -0.556, "cohesive_energy_eV_per_atom": 3.63, "band_gap_eV": 0.0, "magnetic_order": "none"}, "notes_on_the_results": {"notes": ["Relaxed Pd₂In₃: space group P-3m1, 5 atoms in the primitive cell, 19.99 Å³ per atom, 9.26 g/cm³", "Neighbours: Pd has 8 In (4 at 2.76, 1 at 2.82 and 3 at 2.87 Å) and 3 Pd at 3.11 Å. In1 has 6 Pd at 2.76 Å and 6 In at 3.29 Å. In2 has 5 Pd (1 at 2.76, 1 at 2.82 and 3 at 2.87 Å) and 6 In (3 at 3.08 and 3 at 3.29 Å).", "Formation energy: −0.556 eV per atom, from fcc Pd (space group Fm-3m, ferromagnetic in r²SCAN, unlike the real metal; the moments lower it by about 10 meV per atom) and tetragonal In (space group I4/mmm).", "Cohesive energy: 3.63 eV per atom, from free atoms. The elements' own are Pd 4.09, In 2.40. These all leave out spin–orbit coupling, which usually lowers a free atom's energy more than a bound one's, and so would probably lower the crystal's cohesive energy by up to about 0.13 eV per atom.", "Magnetism: no moments. No lower state came from starting with parallel spins.", "Band gap (r²SCAN): none, so it is a metal. The density of states at the Fermi level, averaged over about 0.1 eV, is 0.27 per eV per atom."]}, "run_times": {"this_calculation": ["VASP, r²SCAN single point, 4 runs (5 atoms): from 84 s (4×4×4 k-mesh, spin-polarised, light settings) to 2.8 min (525 k-points) on 4 vCPUs (Intel Xeon), summing to 7.8 min.", "The learned potential PET-OMat, finite-difference Hessian to precondition DFT's relaxation, 2 runs (5 atoms): 9 s each on 4 vCPUs (AMD EPYC).", "VASP, r²SCAN relaxation, 2 runs (5 atoms, 2 steps): 82 s (243 k-points) and 2.4 min (525 k-points) on 16 vCPUs.", "VASP, r²SCAN single point with band energies (5 atoms, 525 k-points, bands at 131 k-points): 2.5 min on 16 vCPUs (Intel Xeon).", "Together these used 2.2 vCPU-hours."]}}